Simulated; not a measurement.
{"formula": "Rb4CaMn3F12", "space_group": "Im-3m", "property": "refractive index and optical absorption", "method": {"name": "r²SCAN+U by independent particles, moved to HSE06's gap, without excitons, local fields, phonons or spin–orbit coupling", "program": "dft", "known_error": "We have no test on magnets, and in our tests on 54 other crystals with direct gaps over 1.2 eV, it missed the refractive index measured below the gap by 3% on average."}, "notes": ["In a magnet one shift for all transitions is crude, and those within an ion's own shell, which colour many such crystals, are missing.", "The onsets share the error of HSE06's gap. We have no test on such salts of divalent manganese, and in our tests on ten ionic halides without moments, to which it gave 4 to 6 eV, HSE06 was 1.1 to 2.6 eV narrower than the measured band gap.", "The remaining notes are on the crystal's structure and ground state.", "In our tests on five chlorides and bromides, the gap in r²SCAN with a U was up to 1.5 eV too narrow. We have tested no fluoride, whose gap may be several eV too narrow.", "r²SCAN+U can choose the wrong magnetic order, or give one to a crystal that really has none."], "values": {"refractive_index_at_long_wavelengths": 1.49, "electronic_permittivity": 2.21, "refractive_index_at_589_nm": 1.5, "abbe_number": 83, "onset_of_direct_absorption_at_1_per_μm_eV": 6.7, "onset_above_band_gap_eV": 1.35, "onset_of_direct_absorption_at_10_per_μm_eV": 7.71, "direct_absorption_at_589_nm_per_μm": 0, "efficiency_of_an_ideal_solar_cell_0.5_μm_thick_by_direct_absorption_percent": 0.0}, "structure": {"cell": {"a": 8.587}, "sites": [["Rb", "8c", 0.25, 0.25, 0.25], ["Ca", "2a", 0, 0, 0], ["Mn", "6b", 0, 0.5, 0.5], ["F", "12d", 0.25, 0, 0.5], ["F", "12e", 0.2574, 0, 0]], "relaxed_in": "r²SCAN+U (U = 1.7 eV on Mn)", "starting_structure": "a calculated one from the Alexandria database"}, "ground_state": {"method": "r²SCAN+U", "program": "dft", "energy_above_hull_meV_per_atom": 2, "magnetic_order": "antiferromagnetic"}, "notes_on_the_results": {"notes": ["Every transition is moved up by 1.02 eV, which makes the least direct gap 5.50 eV, as in HSE06. The band gap in HSE06 is 5.35 eV, and without phonons nothing is absorbed between the two. The calculated cell, of 40 atoms, is nearly 8 copies of a smaller one, whose bands it folds together, so the least direct gap here may be an indirect gap of that smaller cell.", "The transition across r²SCAN+U's least direct gap is forbidden or nearly so: its Kane energy 2|p|²/m is under 0.01 eV. No transition at that point up to 3.0 eV higher has a mean Kane energy of 1 eV.", "Direct absorption that is under 1 per μm, but can still matter in a thick piece, begins at the least direct gap of 5.50 eV.", "Up to 12 eV, the mean ε₂, smoothed by 0.1 eV, has peaks of 0.83 at 8.0 eV and 1.7 at 10.2 eV."]}, "run_times": {"this_property": ["HSE06 single point with band energies (40 atoms, 3×3×3 k-mesh, bands at 3 k-points, spin-polarised): 84 s on 32 vCPUs (Intel Xeon).", "r²SCAN+U single point with independent-particle optics (40 atoms, 54 k-points, 345 bands, k·p interpolation between the k-points, spin-polarised): 2.6 min on 16 vCPUs (Intel Xeon).", "r²SCAN+U single point with independent-particle optics (40 atoms, 54 k-points, 1 k-point for the optics, 113 empty bands, spin-polarised): 35 s on 16 vCPUs (Intel Xeon).", "Together these used 96 vCPU-minutes."]}}